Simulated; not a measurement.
{"formula": "C10H9NO6", "space_group": "P-1", "property": "electric field gradients and quadrupole couplings", "method": {"name": "r²SCAN+rVV10", "program": "dft", "known_error": "In our tests on 74 crystals, 83 quadrupole couplings of various elements lay typically 10% from the measured ones, and within 25% four times in five, though small ones can be far off."}, "notes": ["The gradients are for atoms at rest. Vzz is the tensor's principal value of largest size. A coupling is the size of eQVzz/h, for the isotope's tabulated quadrupole moment Q (Stone, IAEA, INDC(NDS)-0833, 2021). A site's number counts its element's sites in the structure's order.", "Our tests had no ²H, and no ¹⁴N in a molecule. Where water or a CH₃, NH₃ or NH₄ group turns, a measured coupling is an average, and can be far smaller.", "The remaining notes are on the crystal's structure and ground state.", "In a crystal of molecules, the gap in r²SCAN+rVV10 was typically 35 to 45% narrower than by G₀W₀ in our tests."], "caution": "Some of these results are doubtful; see the notes after them.", "structure": {"cell": {"a": 3.791, "b": 10.538, "c": 12.533, "alpha": 106.95, "beta": 95.31, "gamma": 92.22}, "sites": [["C", "2i", 0.0007, 0.0602, 0.2658], ["C", "2i", 0.0112, 0.2125, 0.7989], ["C", "2i", 0.1147, 0.8575, 0.1321], ["C", "2i", 0.1316, 0.0067, 0.6646], ["C", "2i", 0.1242, 0.9959, 0.1646], ["C", "2i", 0.135, 0.1449, 0.6978], ["C", "2i", 0.2441, 0.7894, 0.0229], ["C", "2i", 0.2827, 0.2161, 0.6236], ["C", "2i", 0.3489, 0.5836, 0.8967], ["C", "2i", 0.4245, 0.4242, 0.5986], ["H", "2i", 0.0126, 0.3197, 0.8239], ["H", "2i", 0.1328, 0.5714, 0.83], ["H", "2i", 0.2322, 0.9534, 0.5871], ["H", "2i", 0.2265, 0.0511, 0.1123], ["H", "2i", 0.2733, 0.3954, 0.5159], ["H", "2i", 0.4185, 0.488, 0.9057], ["H", "2i", 0.2981, 0.5948, 0.4102], ["H", "2i", 0.3963, 0.5278, 0.6431], ["H", "2i", 0.4247, 0.3629, 0.1216], ["O", "2i", 0.1562, 0.7403, 0.6206], ["O", "2i", 0.1773, 0.2651, 0.2494], ["O", "2i", 0.2335, 0.6567, 0.0025], ["O", "2i", 0.284, 0.3485, 0.6664], ["O", "2i", 0.3489, 0.8465, 0.9598], ["O", "2i", 0.3943, 0.1612, 0.5356], ["N", "2i", 0.0077, 0.2057, 0.3007]], "relaxed_in": "r²SCAN+rVV10", "starting_structure": "a measured one from the Crystallography Open Database"}, "values": {"sites": {"C1": {"Vzz_1e21_V_per_m2": -2.98, "asymmetry": 0.61}, "C2": {"Vzz_1e21_V_per_m2": 3.85, "asymmetry": 0.1}, "C3": {"Vzz_1e21_V_per_m2": 2.06, "asymmetry": 0.61}, "C4": {"Vzz_1e21_V_per_m2": 4.2, "asymmetry": 0.3}, "C5": {"Vzz_1e21_V_per_m2": 4.19, "asymmetry": 0.3}, "C6": {"Vzz_1e21_V_per_m2": 2.12, "asymmetry": 0.56}, "C7": {"Vzz_1e21_V_per_m2": -3.29, "asymmetry": 0.91}, "C8": {"Vzz_1e21_V_per_m2": -3.22, "asymmetry": 0.95}, "C9": {"Vzz_1e21_V_per_m2": 5.16, "asymmetry": 0.07}, "C10": {"Vzz_1e21_V_per_m2": 5.31, "asymmetry": 0.07}, "H1": {"Vzz_1e21_V_per_m2": 2.88, "asymmetry": 0.03, "isotope": "2H", "quadrupole_coupling_size_MHz": 0.199, "highest_NQR_line_MHz": 0.15}, "H2": {"Vzz_1e21_V_per_m2": 2.71, "asymmetry": 0.1, "isotope": "2H", "quadrupole_coupling_size_MHz": 0.188, "highest_NQR_line_MHz": 0.145}, "H3": {"Vzz_1e21_V_per_m2": 2.72, "asymmetry": 0.02, "isotope": "2H", "quadrupole_coupling_size_MHz": 0.188, "highest_NQR_line_MHz": 0.142}, "H4": {"Vzz_1e21_V_per_m2": 2.73, "asymmetry": 0.02, "isotope": "2H", "quadrupole_coupling_size_MHz": 0.189, "highest_NQR_line_MHz": 0.143}, "H5": {"Vzz_1e21_V_per_m2": 2.69, "asymmetry": 0.1, "isotope": "2H", "quadrupole_coupling_size_MHz": 0.186, "highest_NQR_line_MHz": 0.144}, "H6": {"Vzz_1e21_V_per_m2": 2.78, "asymmetry": 0.09, "isotope": "2H", "quadrupole_coupling_size_MHz": 0.192, "highest_NQR_line_MHz": 0.148}, "H7": {"Vzz_1e21_V_per_m2": 2.79, "asymmetry": 0.1, "isotope": "2H", "quadrupole_coupling_size_MHz": 0.193, "highest_NQR_line_MHz": 0.15}, "H8": {"Vzz_1e21_V_per_m2": 2.74, "asymmetry": 0.11, "isotope": "2H", "quadrupole_coupling_size_MHz": 0.189, "highest_NQR_line_MHz": 0.147}, "H9": {"Vzz_1e21_V_per_m2": 2.75, "asymmetry": 0.1, "isotope": "2H", "quadrupole_coupling_size_MHz": 0.19, "highest_NQR_line_MHz": 0.147}, "O1": {"Vzz_1e21_V_per_m2": -22.3, "asymmetry": 0.63, "isotope": "17O", "quadrupole_coupling_size_MHz": 13.8, "highest_NQR_line_MHz": 3.89}, "O2": {"Vzz_1e21_V_per_m2": -22.2, "asymmetry": 0.65, "isotope": "17O", "quadrupole_coupling_size_MHz": 13.7, "highest_NQR_line_MHz": 3.85}, "O3": {"Vzz_1e21_V_per_m2": 15.5, "asymmetry": 0.37, "isotope": "17O", "quadrupole_coupling_size_MHz": 9.58, "highest_NQR_line_MHz": 2.8}, "O4": {"Vzz_1e21_V_per_m2": 15.3, "asymmetry": 0.35, "isotope": "17O", "quadrupole_coupling_size_MHz": 9.49, "highest_NQR_line_MHz": 2.78}, "O5": {"Vzz_1e21_V_per_m2": -15.1, "asymmetry": 0.05, "isotope": "17O", "quadrupole_coupling_size_MHz": 9.36, "highest_NQR_line_MHz": 2.81}, "O6": {"Vzz_1e21_V_per_m2": -15.2, "asymmetry": 0.05, "isotope": "17O", "quadrupole_coupling_size_MHz": 9.4, "highest_NQR_line_MHz": 2.82}, "N": {"Vzz_1e21_V_per_m2": -2.28, "asymmetry": 0.12, "Vzz_axis": "at 62° to its shortest bond (to O)", "isotope": "14N", "quadrupole_coupling_size_MHz": 1.13, "highest_NQR_line_MHz": 0.878}}}, "ground_state": {"method": "r²SCAN+rVV10", "program": "dft", "energy_above_hull_meV_per_atom": 348, "magnetic_order": "none"}, "notes_on_the_results": {"notes": ["By Löwdin's projections, N's p orbital along the axis of Vzz holds 1.13 electrons, and the two across it 1.05 each on average. These counts move charge from anions to cations, so they compare only between sites with like neighbours, and to about 0.03 electron. In our tests an imbalance of under 0.2 electron followed the gradient poorly.", "Where the asymmetry is near 1, Vzz's sign and axis say little.", "The remaining notes are on the crystal's structure and ground state.", "Its volume ends 8% smaller than in the measured structure from which it began. The calculation leaves out thermal and zero-point expansion."]}, "run_times": {"this_property": ["r²SCAN+rVV10 single point with electric field gradients (52 atoms, 90 k-points): 21 s on 16 vCPUs (AMD EPYC).", "r²SCAN+rVV10 single point (52 atoms, 90 k-points): 24 s on 16 vCPUs (AMD EPYC).", "Together these used 12 vCPU-minutes."]}}